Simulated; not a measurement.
{"formula": "Y7Sn3C2", "space_group": "I4/mmm", "property": "Mössbauer parameters", "of": {"nucleus": "119Sn"}, "method": {"name": "r²SCAN", "program": "dft", "known_error": "In our tests its isomer shifts missed 27 measured ones by 0.12 mm/s on average, and its splittings were typically a quarter off, and too large for tin(II)."}, "notes": ["The parameters are for atoms at rest. Velocities are for the γ ray of 23.87 keV. The splitting has the sign of eQVzz, for the excited level's tabulated quadrupole moment Q of −132 mb (Stone, IAEA, INDC(NDS)-0833, 2021). A site's number counts its element's sites in the structure's order.", "The isomer shift is against CaSnO₃ or SnO₂, from the density at the nucleus by a straight line that is fitted to the measured shifts of 27 sites. How well it ranks similar crystals hasn't been tested.", "Spin–orbit coupling is left out, which can move the gradients at and beside Sn. In our tests it moved some heavy elements' by next to nothing, and Bi's in Bi₂Se₃ by over half."], "values": {"sites": {"Sn1": {"isomer_shift_mm_per_s": 1.66, "quadrupole_splitting_mm_per_s": 0.14, "Vzz_1e21_V_per_m2": -1.65, "asymmetry": 0, "Vzz_axis": "along c"}, "Sn2": {"isomer_shift_mm_per_s": 1.74, "quadrupole_splitting_mm_per_s": 0.57, "Vzz_1e21_V_per_m2": -6.84, "asymmetry": 0, "Vzz_axis": "along c (towards a neighbouring Y)"}}, "mean_isomer_shift_mm_per_s": 1.71}, "structure": {"cell": {"a": 4.845, "c": 25.549}, "sites": [["Y", "2a", 0, 0, 0], ["Y", "4e", 0, 0, 0.195], ["Y", "8g", 0, 0.5, 0.0958], ["Sn", "2b", 0, 0, 0.5], ["Sn", "4e", 0, 0, 0.3188], ["C", "4e", 0, 0, 0.097]], "relaxed_in": "r²SCAN", "starting_structure": "a calculated one from the Alexandria database"}, "ground_state": {"method": "r²SCAN", "program": "dft", "energy_above_hull_meV_per_atom": 0, "magnetic_order": "none"}, "notes_on_the_results": {"notes": ["By Löwdin's projections, Sn1's valence shell holds 1.36 s and 3.32 p electrons, of which the p orbital along the axis of Vzz holds 1.11 electrons, and the two across it 1.10 each on average; Sn2's valence shell holds 1.39 s and 3.42 p electrons, of which the p orbital along the axis of Vzz holds 1.18 electrons, and the two across it 1.12 each on average. These counts move charge from anions to cations, so they compare only between sites with like neighbours, and to about 0.03 electron. In our tests an imbalance of under 0.2 electron followed the gradient poorly. In a few test crystals an s electron was worth about +3.6 mm/s of shift, and a p electron −0.4."]}, "run_times": {"this_property": ["r²SCAN single point with electric field gradients (12 atoms, 675 k-points): 10 s on 16 vCPUs (AMD EPYC).", "r²SCAN single point with electric field gradients (12 atoms, 288 k-points): 21 s on 4 vCPUs (AMD EPYC).", "r²SCAN single point (12 atoms, 288 k-points): 26 s on 4 vCPUs (AMD EPYC).", "Together these used 5.8 vCPU-minutes."]}}